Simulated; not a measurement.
{"formula": "Sr2Cu3AuAs4", "space_group": "P-4m2", "property": "plasma frequency and Fermi velocity", "method": {"name": "r²SCAN", "program": "The DFT code and BoltzTraP2 26.3.1", "known_error": "In our tests on 28 metals, its plasma frequencies missed the measured ones by 13% in the median and were mostly too high, most of all in the magnets Fe and FeSn, at 1.7 and 2.6 times the measured."}, "notes": ["BoltzTraP2 interpolated the bands from 660 irreducible k-points. The sums over the Fermi surface are at 300 K, without spin–orbit coupling. The plasma frequency is Drude's, unscreened. All electrons are taken to have one mean free path λ, which isn't calculated. Correlations that make electrons heavier are left out."], "values": {"plasma_frequency_eV": 4.31, "rms_fermi_velocity_1e5_m_per_s": 6.07, "resistivity_times_mean_free_path_1e-16_ohm_m2": 17.9, "lowest_plasma_frequency_eV": 2.34, "highest_plasma_frequency_eV": 5.02, "resistivity_times_mean_free_path_along_best_axis_1e-16_ohm_m2": 13.5, "resistivity_times_mean_free_path_along_worst_axis_1e-16_ohm_m2": 51.5}, "structure": {"cell": {"a": 4.377, "c": 10.149}, "sites": [["Sr", "2g", 0, 0.5, 0.2514], ["Cu", "1a", 0, 0, 0], ["Cu", "2g", 0, 0.5, 0.6184], ["Au", "1b", 0.5, 0.5, 0], ["As", "1c", 0.5, 0.5, 0.5], ["As", "1d", 0, 0, 0.5], ["As", "2g", 0, 0.5, 0.858]], "relaxed_in": "r²SCAN", "starting_structure": "a calculated one from the Alexandria database"}, "ground_state": {"method": "r²SCAN", "program": "dft", "energy_above_hull_meV_per_atom": 36, "magnetic_order": "none"}, "notes_on_the_results": {"notes": ["The plasma frequency is 5.02 eV in the ab plane and 2.34 along c, with a root mean square of 4.31. On their own k-mesh, these sums have 0.38 states per eV and atom at the Fermi level.", "The resistivity times λ is 13.5 × 10⁻¹⁶ Ω m² in the ab plane and 51.5 along c, with a harmonic mean of 17.9."]}, "run_times": {"this_property": ["r²SCAN single point with band energies (10 atoms, 256 k-points, bands at 50 k-points): 28 s on 4 vCPUs (AMD EPYC).", "r²SCAN single point with band energies, 6 runs (10 atoms, 256 k-points): from 15 s (bands at 115 k-points) to 43 s (bands at 320 k-points) on 16 vCPUs (AMD EPYC), summing to 3.1 min.", "BoltzTraP2, band interpolation and Boltzmann transport, 4 runs (10 atoms, 6 bands): from 5 s (50 irreducible k-points) to 7 s (660 irreducible k-points) on 4 vCPUs (AMD EPYC), summing to 24 s.", "Together these used 54 vCPU-minutes."]}}